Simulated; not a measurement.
{"formula": "C5H5N3O", "space_group": "P2_1/c", "property": "Bader charges", "method": {"name": "r²SCAN+rVV10, with Bader's analysis of the density", "program": "our DFT code", "known_error": "In our tests on over 100 crystals, our DFT code's and VASP's mean charges of an element differed by 0.01 e in the median, and by about 0.3 e at most, in perchlorates, where our DFT code's match a calculation with all the electrons."}, "notes": ["Sites are numbered by element in the order of the structure's list, and are given only where an element's atoms differ by 0.05 e or more.", "A Bader charge is not an oxidation state: in a salt it's usually smaller, and in an alloy it also counts how the atoms share the space.", "Our own script averages the atoms' charges, and gives any maximum of the density on a bond between two like atoms of a non-metal or metalloid to those atoms.", "The remaining notes are on the crystal's structure and ground state.", "In a crystal of molecules, the gap in r²SCAN+rVV10 was typically 35 to 45% narrower than by G₀W₀ in our tests."], "values": {"mean_charges_e": {"C": 0.77, "H": 0.26, "O": -1.25, "N": -1.3}, "charges_of_unlike_sites_e": {"C1": 0.56, "C2": -0.02, "C3": 0.57, "C4": 1.16, "C5": 1.57, "H1": 0.13, "H2": 0.08, "H3": 0.08, "H4": 0.52, "H5": 0.5, "N1": -1.28, "N2": -1.28, "N3": -1.35}, "mean_basin_volumes_Å3": {"C": 8.2, "H": 4.6, "O": 15.8, "N": 15.7}}, "structure": {"cell": {"a": 7.522, "b": 7.194, "c": 9.584, "beta": 101.62}, "sites": [["C", "4e", 0.0656, 0.1298, 0.343], ["C", "4e", 0.1161, 0.269, 0.4434], ["C", "4e", 0.2432, 0.2226, 0.5641], ["C", "4e", 0.2646, 0.5671, 0.977], ["C", "4e", 0.3534, 0.7434, 0.4921], ["H", "4e", 0.0396, 0.6555, 0.2507], ["H", "4e", 0.0573, 0.0937, 0.9268], ["H", "4e", 0.288, 0.1772, 0.1486], ["H", "4e", 0.4031, 0.7612, 0.7104], ["H", "4e", 0.4987, 0.5691, 0.6366], ["O", "4e", 0.3575, 0.6487, 0.3844], ["N", "4e", 0.142, 0.5384, 0.8577], ["N", "4e", 0.3172, 0.0536, 0.5826], ["N", "4e", 0.426, 0.6898, 0.6237]], "relaxed_in": "r²SCAN+rVV10", "starting_structure": "a measured one from the Crystallography Open Database"}, "ground_state": {"method": "r²SCAN+rVV10", "program": "our DFT code", "energy_above_hull_meV_per_atom": 195, "magnetic_order": "none"}, "notes_on_the_results": {"notes": ["The remaining notes are on the crystal's structure and ground state.", "Its volume ends 8% smaller than in the measured structure from which it began. The calculation leaves out thermal and zero-point expansion."]}, "run_times": {"this_property": ["Our DFT code, r²SCAN+rVV10 single point with Bader charges (56 atoms, 80 k-points): 46 s on 16 vCPUs (Intel Xeon)."]}}